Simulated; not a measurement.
{"step": "AlH(CH3)2Cl* + CoCl* → AlH(CH3)Cl* + Co(CH3)Cl*", "face": "CoAl(110)", "about": "Part of a network of reactions for the thermal atomic layer deposition of CoAl on itself. The slab was cut from the crystal at rev-vdW-DF2's lattice (a = 2.839 Å), and is 6.2 Å thick, with its lowest 50% of atoms held and Al and Co outermost. It's the face that NiAl and RhAl have lowest in rev-vdW-DF2, and its surface energy is 5% above that of CoAl's own lowest, (210), at the middle of the film's range of chemical potentials. In rev-vdW-DF2's tests of this slab with Cl, CO and an adatom, a finer k-mesh than the energies' moved an energy of adsorption by up to 0.02 eV (0.8%), a wider cell (where the site was the same) by 0.006 eV (0.3%), and more held layers by 0.04 eV (1.9%), where the percentages are of those energies' mean size. The clean slab has no moment in rev-vdW-DF2, but r²SCAN+rVV10 has a magnetic state that is 41 meV an atom lower, which isn't used.", "method": "Plane-wave PAW DFT in our DFT code. rev-vdW-DF2 made the structures and vibrations, from starts that learned potentials proposed, and r²SCAN+rVV10, optB88-vdW and RPBE are single points on those structures. optB88-vdW is close kin to rev-vdW-DF2, so their agreement shows little, and RPBE has no dispersion, so it binds large fragments too weakly. A star marks what is adsorbed. Each fragment is alone in its cell on a clean face, where a film that grows is crowded and rough. Energies are electronic, with no zero-point energy unless they say so. The slab is Al32Co32, with its lowest 32 atoms held, in a cell of 0.91 nm² by 25 Å, with a dipole correction. Its k-mesh is 2×2 shifted for structures and 3×3 shifted for energies, which are extrapolated from a Gaussian smearing of 0.2 eV. Each energy had a search for lower electronic states. rev-vdW-DF2's also tested for a magnet, and the other methods have spin only where it found one. Wavenumbers are with the slab held still, so by the reduced mass the stretch of a bond to one of its atoms is too low, by up to about half where that atom is much the lighter. Reactants and products are each at their lowest found, and apart, from runs that aren't among those timed here. Atoms count as bonded within 1.22 times the sum of their covalent radii plus 0.1 Å, and hollows of different stacking aren't told apart.", "search": "The learned potential PET-MAD began 36 scans and 80 guesses with the bonds half made, and refined the lowest. Another learned potential climbed from 32 copies of the lowest tops. DFT tried 1 of the lowest paths, and a lower one may exist. Moves between sites and conformers are taken to be faster than the step. One calculator jumped between all these structures, which is the likely cause of any warning on its trajectory's energy.", "known_errors": ["Against 15 barriers of small molecules on Ru, Rh, Ir and NiAl, derived from measurements (three are those of functionals that match molecular beams, one of them RPBE), the mean absolute error was 0.41 eV (46% of the mean size) in rev-vdW-DF2, 0.50 (55%) in r²SCAN+rVV10, 0.35 (39%) in optB88-vdW and 0.16 (18%) in RPBE. On average rev-vdW-DF2 put the 7 from the gas 0.56 eV (77%) too low, the 5 splittings on the surface 0.29 eV (31%) too low and the 3 recombinations 0.28 eV (22%) too high. In rev-vdW-DF2, 29 differences between them of over 0.2 eV (0.87 on average) were 58% off, and 86% had the right sign. So rev-vdW-DF2 missed our pass mark (0.2 eV and 25%, with differences under 50% off and 85% right in sign). RPBE met it. Trends between faces are barely tested. No measured case had a halogen, a precursor or a large ligand, or was on Mo or a silicide.", "In all 26 whole reactions that were checked against tabulated enthalpies (of metal halides, carbonyls and RuO₄), all four methods put the way from the gaseous precursor to the film too far uphill, by a mean 1.6 to 1.9 eV a molecule (47% to 57% of the mean size). Their spread doesn't show this error, and how it's shared among the steps is unknown.", "A random 162 steps were searched again on PET-MAD alone, about three times as hard and from another seed. In rev-vdW-DF2 its top was over 0.1 eV lower (about 14% of a typical barrier) in 24, and that much higher in 11. Only 10 of the lower ones were converged saddles that lead to the products, and those were at most 0.5 eV lower.", "As a test of the program alone, VASP made r²SCAN+rVV10 single points on the same structures for 1099 steps of smaller fragments without spin. Its barriers differed from our DFT code's by a mean 0.004 eV (0.6% of their mean size), and by at most 0.03."], "outcome": "On the lowest proposed path DFT couldn't converge this step's saddle, so the barrier is only an estimate, which may be too high or too low. The top is no stationary point: DFT relaxed it with its reacting coordinates held where PET-MAD's path was highest, and with springs on any other bond within the adsorbate that was about to part. ", "reaction_energy_eV": {"rev-vdW-DF2": -0.34, "optB88-vdW": -0.21, "RPBE": 0.05, "signs": "differ, but only by RPBE's"}, "in_rev-vdW-DF2": {"apart": {"AlH(CH3)2Cl*": "Al to 2 Al and 1 Co; Cl to 1 Co; H to 1 Co", "CoCl*": "Co to 2 Al and 2 Co", "AlH(CH3)Cl*": "Al to 2 Al and 2 Co; Cl to 1 Al; H to 1 Co", "Co(CH3)Cl*": "Co to 2 Al and 2 Co; C to 1 Co; Cl to 1 Co"}, "at_the_top": {"bonds_to_the_slab_Å": {"Al1–Co(s)": [2.3], "Al1–Al(s)": [2.74, 3.02], "C2–Al(s)": [2.21], "C2–Co(s)": [2.22], "H5–Co(s)": [1.81], "Cl10–Co(s)": [2.37], "H11–Co(s)": [1.52], "Co12–Co(s)": [2.22, 2.38], "Co12–Al(s)": [2.39, 2.88]}, "own_bonds_Å": {"C2–H5": 1.17, "Al1–C6": 1.95, "Al1–Cl10": 2.37, "Al1–H11": 1.89, "Co12–Cl13": 2.14}, "bader_charge_e": -0.94, "bader_charges_e": {"Al1": 1.99, "C2": -0.68, "C6": -0.74, "Cl10": -0.73, "Co12": 0.11, "Cl13": -0.57}, "work_function_eV": {"clean": 5.0, "with_it": 5.24}, "d_band_centre_of_the_bonded_atoms_when_clean_eV": -0.72, "moment_of_the_cell_μB": 3.89, "largest_move_of_a_slab_atom_Å": 0.21, "wavenumbers_cm-1": "183i 20 28 51 65 94 110 116 129 142 153 169 183 196 245 283 320 386 398 477 513 620 631 658 674 898 1183 1229 1256 1392 1392 1399 1817 2267 2909 2931 2963 3004 3027"}}, "notes": ["Past the top further bonds part, to give AlH(CH3)* + Co(CH3)Cl* + Cl*, so the path doesn't end at the equation's products, and any backward rate follows only from detailed balance."], "doubts": ["Some of these results are doubtful; see the notes after them."], "notes_on_the_results": {"doubts": ["CoCl* has a moment, but r²SCAN+rVV10 would make the whole slab a magnet. So that method ran without spin, and its energy includes rev-vdW-DF2's change with spin, of -0.49 eV.", "CoCl* had the program's warning on its electronic state: lower energy magnetic state.", "Co(CH3)Cl* has a moment, but r²SCAN+rVV10 would make the whole slab a magnet. So that method ran without spin, and its energy includes rev-vdW-DF2's change with spin, of -0.01 eV.", "The top has a moment, but r²SCAN+rVV10 would make the whole slab a magnet. So that method ran without spin, and its energy includes rev-vdW-DF2's change with spin, of -0.52 eV.", "The minimum just before the top, with the reactants side by side, lies 0.11 eV below them apart, so the barrier from there is that much higher."]}, "run_times": ["a search for a fragment's poses with the learned potential PET-MAD (75 atoms): 575 s on 16 vCPUs (AMD EPYC).", "a search for a step's saddles with the learned potential PET-MAD (77 atoms): 3,014 s on 16 vCPUs (AMD EPYC).", "rev-vdW-DF2 search for a saddle and its ends in our DFT code, with the learned potential PET-MAD choosing the steps (77 atoms): 9,041 s on 16 vCPUs (AMD EPYC).", "rev-vdW-DF2 relaxation of a slab in our DFT code (64 atoms): 17 s on 16 vCPUs (AMD EPYC).", "rev-vdW-DF2 single point on a slab in our DFT code, with a search for lower electronic states, 4 runs (64 to 77 atoms): 11 to 1,654 s each on 16 vCPUs (AMD EPYC, Intel Xeon).", "r²SCAN+rVV10 single point on a slab in our DFT code, with a search for lower electronic states, 2 runs (64 to 77 atoms): 66 to 134 s each on 16 vCPUs (AMD EPYC).", "optB88-vdW single point on a slab in our DFT code, with a search for lower electronic states, 2 runs (64 to 77 atoms): 23 to 454 s each on 16 vCPUs (AMD EPYC, Intel Xeon).", "RPBE single point on a slab in our DFT code, with a search for lower electronic states, 2 runs (64 to 77 atoms): 18 to 616 s each on 16 vCPUs (AMD EPYC).", "searches for saddles and their ends with a learned potential, and not DFT (77 atoms): 28 s on one shared H100.", "rev-vdW-DF2 force constants of an adsorbate by finite differences in our DFT code, 3 runs (77 atoms): 679 to 1,308 s each on 16 vCPUs (Intel Xeon)."]}